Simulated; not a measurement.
{"formula": "Cu2CdGeSe2S2", "space_group": "C2", "property": "point defect", "of": {"defect": "Cu vacancy"}, "method": {"name": "r²SCAN supercell at one k-point, searched from several starting structures in PBEsol, corrected for its size, and set against HSE06's band edges", "program": "VASP 6.6.1, with our DFT code for the band edges and the permittivity, and pydefect 0.10.1 for the correction", "known_error": "This sort of defect wasn't checked systematically, but donors' levels deeper than 0.1 eV were 0.4 eV from measured ones on average, and anion vacancies' 0.6 eV; formation energies were 0.5 eV off for Schottky and Frenkel pairs, nearly all in halides, and a like calculation of neutral oxygen vacancies was 0.8 eV off."}, "notes": ["The remaining notes are on the crystal's structure and ground state.", "r²SCAN puts Cu's and Ag's filled d levels too high, so such a compound's gap is typically 0.6 to 1.1 eV too narrow, and can close."], "caution": "Some of these results are doubtful; see the notes after them.", "structure": {"cell": {"a": 12.092, "b": 5.626, "c": 5.64, "beta": 117.02}, "sites": [["Cu", "4c", 0.2505, 0, 0.2798], ["Cd", "2a", 0, 0.4955, 0], ["Ge", "2b", 0, 0.015, 0.5], ["Se", "4c", 0.1381, 0.7775, 0.8663], ["S", "4c", 0.1313, 0.2344, 0.4021]], "relaxed_in": "r²SCAN", "starting_structure": "a calculated one from the Open Quantum Materials Database"}, "values": {"host_band_gap_eV": 1.2, "stable_charges": [0, -1], "transition_levels": [{"charges": "0/-1", "above_valence_band_eV": 0.05, "below_conduction_band_eV": 1.15, "kind": "shallow acceptor"}], "formation_energy_with_fermi_level_at_valence_band_top_eV": {"0": 0.88, "-1": 0.93}, "formation_energy_with_fermi_level_in_mid_gap_eV": 0.33, "growth_for_these_energies": {"favours_the_defect": "most", "chemical_potentials_from_elements_at_0_K_eV": {"Cu": -0.2}, "in_equilibrium_with": ["the phases into which the crystal would decompose, in its place", "elemental Ge", "solid GeSe₂ from the Materials Project", "solid Cu₅Ge₂Se₇ (structure by analogy)"]}}, "ground_state": {"method": "r²SCAN", "program": "our DFT code", "energy_above_hull_meV_per_atom": 12, "magnetic_order": "none"}, "notes_on_the_results": {"notes": ["Charges from +1 to −1 were calculated, in a supercell of 48 atoms whose images lie 10.4 Å apart. There, at one mean-value k-point, away from Γ, VASP relaxed six defect structures with PBEsol, and then, with r²SCAN, the best at each charge that the defect held. A relaxation stops, often at its first step in the second functional, once it is predicted to gain under 4 meV more in the first or 8 meV in the second, and that gain is counted. One that runs out of steps may have up to 50 meV left. The size correction (after Kumagai and Oba) uses a static permittivity of 11.2 to 11.5 by axis, from our DFT code's perturbation theory with r²SCAN. That functional gives this crystal a direct gap of only 0.44 eV, so the permittivity is a rough one, from a coarse k-mesh that avoids the points of high symmetry.", "Aligned by the mean electrostatic potential, HSE06's valence-band top lies 0.59 eV below r²SCAN's, and its conduction-band bottom 0.15 eV above r²SCAN's, whose gap is 0.46 eV with the supercell's settings. Unless it is said below, a deep level stays put while those edges move, so its depth changes by that edge's shift.", "The level (0/−1) is shallow: no deeper state of its hole was found by a search that began in PBEsol, and a hydrogen-like model with a calculated band mass of 0.5 free-electron masses binds it by roughly 0.052 eV.", "At a charge of −1, its 2 nearest S (at first 2.28 Å away) move about 0.05 Å inwards, and its 2 nearest Se (at first 2.44 Å away) move about 0.15 Å inwards.", "These energies put the crystal 12 meV per atom above its competing phases of other formulas, which is within the functional's error, so it is taken as level with them, which narrows the chemical potentials' range or fixes them.", "With the Fermi level less than 0.27 eV below the conduction-band bottom its energy is below zero, so it would form until it had pushed the Fermi level back."]}, "run_times": {"this_property": ["Our DFT code, r²SCAN single point (8 atoms, 60 k-points): 11 s on 4 vCPUs (Intel Xeon 6975P-C).", "Our DFT code, HSE06 single point with band energies (8 atoms, 5×5×5 k-mesh, bands at 2 k-points): 2.0 min on 16 vCPUs (AMD EPYC).", "Our DFT code, r²SCAN single point with band energies (8 atoms, 5×5×5 k-mesh, bands at 4 k-points): 14 s on 4 vCPUs (AMD EPYC).", "Our DFT code, r²SCAN DFPT permittivity and Born charges with their ground state (8 atoms, 48 k-points): 1.8 min on 16 vCPUs (AMD EPYC).", "Our DFT code, r²SCAN DFPT Γ-point phonons with their ground state (8 atoms, 48 k-points): 12 min on 16 vCPUs (AMD EPYC).", "pydefect, finite-size charge corrections, 5 runs: 2 to 3 s each on 4 vCPUs (Intel Xeon), summing to 13 s.", "Its runs, timed or not, include those on the perfect crystal, and any on an element, but not those behind its hull of competing phases."]}}